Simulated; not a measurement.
{"step": "Zn(C2H5)2Cl* + WCl4* → W(C2H5)Cl4* + Zn(C2H5)Cl*", "face": "W(110)", "about": "Part of a network of reactions for the thermal atomic layer deposition of W on itself. The slab was cut from the crystal at rev-vdW-DF2's lattice (a = 3.172 Å), and is 6.7 Å thick, with its lowest 50% of atoms held. In rev-vdW-DF2's tests of this slab with Cl, CO and an adatom, a finer k-mesh than the energies' moved an energy of adsorption by up to 0.04 eV (2.1%), a wider cell (where the site was the same) by 0.010 eV (0.5%), and more held layers by 0.02 eV (0.8%), where the percentages are of those energies' mean size.", "method": "Plane-wave PAW DFT in our DFT code. rev-vdW-DF2 made the structures and vibrations, from starts that learned potentials proposed, and r²SCAN+rVV10, optB88-vdW and RPBE are single points on those structures. optB88-vdW is close kin to rev-vdW-DF2, so their agreement shows little, and RPBE has no dispersion, so it binds large fragments too weakly. A star marks what is adsorbed. Each fragment is alone in its cell on a clean face, where a film that grows is crowded and rough. Energies are electronic, with no zero-point energy unless they say so. The slab is W64, with its lowest 32 atoms held, in a cell of 1.14 nm² by 27.5 Å, with a dipole correction. Its k-mesh is 3×3 for structures and 3×3 for energies, which are extrapolated from a Gaussian smearing of 0.2 eV. Each energy had a search for lower electronic states. rev-vdW-DF2's also tested for a magnet, and the other methods have spin only where it found one. Reactants and products are each at their lowest found, and apart, from runs that aren't among those timed here.", "search": "The learned potential PET-MAD began 36 scans and 80 guesses with the bonds half made, and refined the lowest.", "known_errors": ["Against 9 binding energies of H, O and small molecules on Ru, Rh and Ir, derived from measurements, the mean absolute error was 0.33 eV (29% of the mean size) in rev-vdW-DF2, 0.49 (43%) in r²SCAN+rVV10, 0.33 (29%) in optB88-vdW and 0.29 (25%) in RPBE. In rev-vdW-DF2, all of them were too strong. RPBE's error is mostly that of NH₃ and two alkanes, which it binds too weakly or not at all. In rev-vdW-DF2, 7 differences between them of over 0.2 eV (0.61 on average) were 25% off, and 100% had the right sign. So rev-vdW-DF2 missed our pass mark (0.2 eV and 25%, with differences under 50% off and 85% right in sign). Trends between faces are barely tested. No measured case had a halogen, a precursor or a large ligand, or was on Mo or a compound.", "In all 26 whole reactions that were checked against tabulated enthalpies (of metal halides, carbonyls and RuO₄), all four methods put the way from the gaseous precursor to the film too far uphill, by a mean 1.6 to 1.9 eV a molecule (47% to 57% of the mean size). Their spread doesn't show this error, and how it's shared among the steps is unknown.", "A random 162 steps were searched again on PET-MAD alone, about three times as hard and from another seed. In rev-vdW-DF2 its top was over 0.1 eV lower (about 14% of a typical barrier) in 24, and that much higher in 11. Only 10 of the lower ones were converged saddles that lead to the products, and those were at most 0.5 eV lower.", "As a test of the program alone, VASP made r²SCAN+rVV10 single points on the same structures for 1099 steps of smaller fragments without spin. Its barriers differed from our DFT code's by a mean 0.004 eV (0.6% of their mean size), and by at most 0.03."], "outcome": "Its barrier is unknown, which doesn't show that the step is slow. The search with the potential found no path from these reactants to these products.", "notes": ["Zn(C2H5)Cl* has no energy, as it relaxed to Zn(C2H5)* + Cl*."], "run_times": ["a search for a fragment's poses with the learned potential PET-MAD (116 atoms): 999 s on 16 vCPUs (AMD EPYC).", "a search for a step's saddles with the learned potential PET-MAD (121 atoms): 3,343 s on 16 vCPUs (Intel Xeon)."]}